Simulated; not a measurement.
{"formula": "FeSnOS", "space_group": "P4/nmm", "property": "relaxed structure and formation energy", "method": {"name": "r²SCAN", "program": "dft", "known_error": "On magnetic metals in our tests, it missed measured formation enthalpies by 0.08 eV per atom and volumes by 2% on average. Its competing phases and elements may have used any of our builds. Put on one zero, their energies agreed within 0.13 meV per atom in nine of ten, but about one magnetic run in fifty ended in another state."}, "notes": ["The values with spin–orbit coupling rest on a further run, with no atom moved and the spins started along c. All the others leave it out.", "The hull is built from a list of measured and predicted phases of these elements, in the same method. Most of those were relaxed by a learned potential and then loosely by DFT, which in a few left the potential's cell as it was.", "In our tests the cohesive energies of 22 transition metals missed by 0.4 eV per atom on average, and a compound carries its elements' errors in proportion.", "The states at the Fermi level are averaged over about 0.1 eV.", "Our list of phases has no other structure of this formula, so none was compared.", "Without a U, r²SCAN can turn an insulating sulfide or selenide with moments into a metal, as r²SCAN did GaV₄S₈ in our tests, though most such metals had no gap in HSE06 either.", "r²SCAN can give a metal moments that are too large, or that the real one lacks, and can choose the wrong order."], "caution": "Some of these results are doubtful; see the notes after them.", "structure": {"origin_choice": 2, "cell": {"a": 4.033, "c": 8.596}, "sites": [["Fe", "2c", 0.25, 0.25, 0.018], ["Sn", "2c", 0.25, 0.25, 0.6667], ["O", "2a", 0.75, 0.25, 0], ["S", "2c", 0.25, 0.25, 0.3537]], "relaxed_in": "r²SCAN", "before_relaxation": {"source": "a calculated one from the Open Quantum Materials Database", "space_group": "P4/nmm", "origin_choice": 2, "cell": {"a": 4.065, "c": 8.735}, "sites": [["Fe", "2c", 0.25, 0.25, 0.0351], ["Sn", "2c", 0.25, 0.25, 0.6651], ["O", "2a", 0.75, 0.25, 0], ["S", "2c", 0.25, 0.25, 0.3626]]}}, "values": {"formation_energy_eV_per_atom": -0.787, "energy_above_hull_meV_per_atom": 189, "cohesive_energy_eV_per_atom": 4.22, "band_gap_eV": 0.0, "states_at_fermi_level_per_eV_per_atom": 0.24, "unenhanced_sommerfeld_coefficient_mJ_per_K2_per_mol_of_atoms": 0.55, "density_g_per_cm3": 5.29, "volume_Å3_per_atom": 17.48, "magnetic_order": "antiferromagnetic", "kind_of_order_is_decided_in_this_method": false, "net_moment_μB_per_formula_unit": 0.0, "formation_energy_with_spin_orbit_eV_per_atom": -0.781, "band_gap_with_spin_orbit_eV": 0.0, "states_at_fermi_level_with_spin_orbit_per_eV_per_atom": 0.24, "dimensions_of_bonding": 3, "is_polar": false, "nearest_neighbours_Å": {"Fe–O": 2.02, "Sn–S": 2.69}, "neighbours": {"Fe": "4 O at 2.02 Å, 4 Fe at 2.87 Å, 1 S at 2.89 Å and 1 Sn at 3.02 Å", "Sn": "5 S (1 at 2.69 and 4 at 2.86 Å) and 1 Fe at 3.02 Å", "O": "4 Fe at 2.02 Å", "S": "5 Sn (1 at 2.69 and 4 at 2.86 Å) and 1 Fe at 2.89 Å"}, "lowest_mixture_of_other_formulas": [{"formula": "FeS", "space_group": "P4/nmm", "share_of_atoms": 0.5, "formation_energy_eV_per_atom": -0.55, "structure_is_from": "the Materials Project"}, {"formula": "SnO2", "space_group": "P4_2/mnm", "share_of_atoms": 0.375, "formation_energy_eV_per_atom": -1.869, "structure_is_from": "the Materials Project"}, {"formula": "Sn", "share_of_atoms": 0.125}], "energy_above_that_mixture_meV_per_atom": 189}, "notes_on_the_results": {"notes": ["DFT reaches this structure both by itself and after a learned potential has taken the relaxation's first steps. No distortion of lower symmetry was looked for, except any that an order of spins or orbitals brings, so the crystal may be unstable against one.", "Through its 4 O and 1 S, Fe shares edges with 4 Fe, and corners with 4 Fe (Fe–O–Fe 171°) and 5 Sn. Through its 5 S, Sn shares edges with 8 Sn, and corners with 5 Fe and 4 Sn (Sn–S–Sn 173°).", "The formation energy is relative to ferromagnetic bcc Fe, grey Sn, O₂ molecules and orthorhombic S₈.", "The magnetic order is undecided, since the states that were compared may fill their orbitals differently.", "In its magnetic order, a distortion shifts atoms by up to 0.01 Å, which is averaged out in the structure that is given.", "Its electrons could fill whole bands, but these overlap the next by at least 1.01 eV."]}, "run_times": {"relaxation_and_ground_state": ["The learned potential PET-OMat, first guess at the structure, which DFT may not use (8 atoms): 13 s on 4 vCPUs (AMD EPYC).", "r²SCAN single point, 11 runs (8 atoms): from 8 s (64 k-points, spin-polarised) to 21 s (576 k-points, spin-polarised) on 4 vCPUs (AMD EPYC), summing to 2.5 min.", "r²SCAN single point, 12 runs (spin-polarised): from 7 s (16 atoms, 150 k-points, light settings) to 40 s (32 atoms, 144 k-points) on 16 vCPUs (AMD EPYC), summing to 3.8 min.", "r²SCAN relaxation, 6 runs (spin-polarised): from 12 s (16 atoms, 147 k-points, 2 steps) to 43 s (32 atoms, 80 k-points, 6 steps) on 16 vCPUs (AMD EPYC), summing to 2.5 min.", "r²SCAN relaxation (8 atoms, 100 k-points, spin-polarised, 6 steps): 21 s on 4 vCPUs (AMD EPYC).", "r²SCAN single point (16 atoms, 196 k-points, spin-polarised, light settings): 9 s on 16 vCPUs (AMD EPYC).", "r²SCAN single point with band energies (32 atoms, 144 k-points, bands at 104 k-points, spin-polarised): 1.8 min on 16 vCPUs (AMD EPYC).", "r²SCAN single point with density of states (32 atoms, 32 k-points, 256-point k-mesh for the density of states, spin-polarised): 49 s on 16 vCPUs (AMD EPYC).", "r²SCAN+SOC single point with density of states (32 atoms, 32 k-points, 256-point k-mesh for the density of states): 2.3 min on 16 vCPUs (AMD EPYC).", "Together these used 3.2 vCPU-hours."]}}